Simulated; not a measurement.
{"property": "binding of a point defect to a dislocation", "host": "GaAs", "host_structure": "zinc-blende", "dislocation": "Lomer edge dislocation", "burgers_vector": "1/2⟨110⟩, 4.01 Å long", "line": "⟨110⟩", "glide_plane": "{001}", "core": "Ga core", "form": "5/7 ring (rings as seen along the line)", "defect": "P in place of Ga", "series": ["Substitutes for Ga, and its vacancy, at the Lomer edge dislocation (Ga core) in GaAs, by defect", "P in place of Ga at the dislocations of GaAs, by dislocation"], "definition": "The defect's energy in the perfect crystal less that at its best place found at the core, each over the same cell without it, so that a positive value means attraction. The defect is defined by the atoms added and removed, and may take any shape. The main value has the Fermi level 47% of the way up each method's own gap, which is about as near to the middle as the clean cores stay neutral in HSE06, and on each side the charge that HSE06 makes stable there, among those found. The cores' own bands keep their filling. The guest has left its site and is bonded to Ga, as when it changes places with a neighbour, both at the core and in the perfect crystal. No start had the guest and that neighbour far apart, which may be lower still.", "cell": "A periodic cell of 560 atoms, 16.0 Å long along the line, has two straight dislocations of opposite sign. Each lies 20 Å from the nearest other, and the cell was strained to cancel its mean stress, except along the line. The two cores are chemically unlike, and can carry opposite charges, which shifts each one's electrostatic potential. One dislocation takes the defect.", "method": "Plane-wave PAW DFT in our DFT code, at 0 K, with no vibrations or spin–orbit coupling. Every run has a cutoff of 330 eV (the middle of its fade, and below the program's default for many elements), with our DFT code's larger frozen core for As, and Gaussian smearing of 0.01 eV. r²SCAN relaxed the structures, at its own lattice. The values in HSE06 and a dielectric-dependent r²SCAN hybrid (8.6% exact exchange, which is 1/ε∞ in r²SCAN) are single points on those. Each supercell's energy follows our DFT code's search for lower electronic states, magnetic ones included. The reference is a perfect supercell of 576 atoms with the same length along the line. Forces are under 0.02 eV/Å, at the k-point (¼, ¼, ¼). Charged cells have Kumagai and Oba's correction, with r²SCAN's static permittivity (a mean of 13.7), and the two cells are aligned by the potential at the atoms farthest from the cores. A charge counts only where our own test finds its carriers bound to the defect, and not spread through the cell or along a core. A carrier that only a hybrid's own relaxation would trap is missed.", "search": "At the core the learned potential PET-MAD made 54 relaxations, from unlike sites and from random leaps. At each charge of the main search another learned potential relaxed 34 starts. DFT relaxed 30 structures: the lowest of those and some sites picked for their strain or bonding, and at other charges its own lowest and some with a bond opened, and some in which the guest had changed places with a neighbour, on selected bonds only. The perfect crystal was searched likewise, with 18 in DFT, some from such a change of places.", "known_errors": "This kind of calculation missed its small check against measurements. In Si, r²SCAN binds neutral O 44% and neutral B 90% more strongly than measured, and neutral Au 53% more weakly, though measurements average over sites. A weaker check of sites, mostly against images of nitride alloys, passed with 9 of 10: in eight cases in GaN, AlN and diamond (four from one experiment) r²SCAN puts the solute on the observed side of the core, as its size alone would, and in GaN it picks the dislocation that gathers more Al, but not the one that gathers more Mg. Binding energies in other hosts, and the charge levels, are unchecked. In 15 repeats, a cell with 1.8 times the atoms changed r²SCAN's binding by 0.025 eV (3%) on average, and by up to 0.08 eV (20%) for a charged dopant in GaAs. In 5, a longer line changed it by 0.016 eV (1%) on average. In 29 random cases, two searches from different seeds, one twice as wide and neither with exchanges of atoms, gave main values within 0.05 eV in 25. For a vacancy and an interstitial in SiC they differed by 0.6 and 0.7 eV (19 and 66%). In 6 cases the energy at some charge differed by over 0.1 eV, so the other charges and the levels are less sure. On 67 bindings in 14 semiconductors, r²SCAN in VASP differed by 0.024 eV (2%) on average, and at most by 0.18 eV (43%), for Cu in InP. That leaves out five in which VASP ended in another spin state, and those in which it gave no value. In 58 tests of r²SCAN, PBEsol and RPBE on small cells, these settings gave forces within 0.5% of those at 600 eV with the default cores.", "doubts": ["A charged defect's binding here includes the electrostatic potential of a charged line, which depends on the distance to the other core, and in a real crystal on its screening.", "Some of these results are doubtful; see the notes after them."], "charge": {"at_the_core": 2, "in_the_perfect_crystal": 1}, "binding_energy_eV": {"r²SCAN": 2.02, "HSE06": 2.2, "dielectric-dependent r²SCAN hybrid": 2.12}, "agreement": "All find attraction. They span 0.18 eV, or 9% of their mean size.", "by_charge": {"+2": {"r²SCAN at the core": "3 Ga + 1 As at 2.33–2.45 Å, 0.0 μB", "r²SCAN in the perfect crystal": "1 As + 3 Ga at 2.40–2.45 Å, 0.0 μB", "binding_eV": {"r²SCAN": 2.31, "HSE06": 2.4}}, "+1": {"r²SCAN at the core": "3 As at 2.36–2.37 Å, 1.0 μB, and metastable, as freeing carriers to a band gains 0.68 eV", "r²SCAN in the perfect crystal": "3 Ga + 1 As at 2.40–2.50 Å, 1.0 μB"}, "0": {"r²SCAN at the core": "3 As at 2.35–2.37 Å, 0.0 μB", "r²SCAN in the perfect crystal": "3 Ga + 1 As at 2.36–2.58 Å, 0.0 μB", "binding_eV": {"r²SCAN": 1.13, "HSE06": 1.23}}, "−1": {"r²SCAN at the core": "leaves electrons in a band", "r²SCAN in the perfect crystal": "3 As at 2.41–2.43 Å, 1.0 μB, and metastable, as freeing carriers to a band gains 0.85 eV"}, "−2": {"r²SCAN at the core": "leaves electrons in a band", "r²SCAN in the perfect crystal": "leaves electrons in a band"}}, "charge_levels": {"about": "Transitions between the charges that count, in eV above the perfect crystal's valence edge, so with no shallow, hydrogen-like ones. HSE06 has only the charges that r²SCAN makes stable, or nearly so, in or near its gap, at the core or in the crystal. The core's are given only within the window in which the clean core stays neutral, as judged by the clean array's bands and by opening a bond to trap two carriers.", "r²SCAN": {"crystal's_gap": 0.96, "in_the_perfect_crystal": {"+2/+1": 0.16, "+1/0": 0.54}, "window": [0.24, 0.37], "at_the_core": "none found", "binding_eV_with_the_Fermi_level_at_the_window's_ends": [2.23, 2.1]}, "HSE06": {"crystal's_gap": 1.36, "in_the_perfect_crystal": {"+2/+1": 0.44, "+1/0": 0.78}, "window": [0.28, 0.69], "at_the_core": "none found", "binding_eV_with_the_Fermi_level_at_the_window's_ends": [2.4, 2.15]}}, "structures_in_r²SCAN": {"about": "Of the main states. Atoms are given in Å from the guest, with z along the line, and at the core y normal to {001}. The crystal's nearest neighbours are 2.45 Å apart. A Löwdin charge depends on its basis, and suits only a comparison of the two places.", "clean_core": {"period_ang": 4.01, "in_8.02_ang_of_line": {"rings_of_3_4_5_or_7_atoms": {"5": 4, "7": 4}, "atoms_without_their_four_usual_neighbours": {"Ga bonded to 3 As and 1 Ga": 4}}, "shortest_and_longest_bonds_ang": {"Ga–As": [2.37, 2.71], "Ga–Ga": [2.43, 2.44]}, "least_and_greatest_bond_angle_deg": [98, 133]}, "at_the_core": {"ang_from_the_core's_middle": 3.5, "side": "the extra half-plane's (compressed)", "clean_site's_Voronoi_volume_percent_over_the_crystal's": 1.9, "clean_site's_neighbours": {"As": 3, "Ga": 1}, "electron's_potential_energy_at_the_clean_site_over_the_far_atoms'_eV": 0.92, "nearest_atoms": "3 Ga + 1 As at 2.33–2.45 Å", "ang_off_its_site": 2.46, "host_atoms_that_moved_over_0.3_bonds": 1, "Lowdin_charge_e": 0.0, "moment_added_to_the_cell_muB": 0.0, "charge_correction_eV": 0.21, "shape": "The guest has left its site and is bonded to Ga, as when it changes places with a neighbour. The clean site is the one that it has left.", "atoms": ["P 0.00 0.00 0.00", "Ga -1.77 -1.51 0.00", "Ga 1.96 -1.29 0.02", "As -0.54 1.21 1.95", "Ga -0.58 1.34 -1.97", "As -3.60 0.00 -0.06", "As 3.70 0.33 -0.03", "As 1.08 3.04 1.98", "As 1.08 3.08 -2.01", "Ga -3.01 1.34 -2.03", "As -1.77 -2.81 -2.01", "As -1.79 -2.84 1.99", "As 2.07 -2.64 -1.99", "As 2.09 -2.70 1.98", "Ga -3.22 1.18 1.99", "As 0.03 0.05 -3.98", "As 0.03 0.01 4.01", "Ga 3.29 1.74 -2.03", "Ga 3.35 1.67 1.99"]}, "in_the_perfect_crystal": {"nearest_atoms": "3 Ga + 1 As at 2.40–2.50 Å", "ang_off_its_site": 2.56, "host_atoms_that_moved_over_0.3_bonds": 1, "Lowdin_charge_e": -0.03, "moment_added_to_the_cell_muB": 1.0, "guest's_Hirshfeld_moment_muB": 0.17, "charge_correction_eV": 0.05, "shape": "The guest has left its site and is bonded to Ga, as when it changes places with a neighbour.", "atoms": ["P 0.00 0.00 0.00", "Ga -1.14 0.71 -1.98", "Ga 2.29 0.71 0.00", "Ga -1.14 0.71 1.98", "As 0.00 -2.50 0.00", "As -1.15 3.17 -2.00", "As -1.15 3.17 2.00", "As 2.31 3.17 0.00", "As -3.46 -0.10 -2.00", "As -3.46 -0.10 2.00", "As 3.46 -0.10 -2.00", "As 0.00 -0.10 -4.00", "As 3.46 -0.10 2.00", "As 0.00 -0.10 4.00", "As -2.38 -3.41 0.00", "As 1.19 -3.41 -2.07", "As 1.20 -3.41 2.07"]}}, "notes_on_the_results": {"doubts": ["In r²SCAN the clean cell would itself take up charge at that Fermi level, so the neutral line isn't the true reference there.", "So whatever happens over about 5 Å from a core may owe more to the cell than to a lone dislocation."]}, "run_times": ["r²SCAN relaxation of the host alone in the dipole's cell, with a search for lower electronic states, in our DFT code (560 atoms): 49 s on one H200.", "a search of a defect's sites and shapes, with the learned potential PET-MAD, 2 runs (560 to 576 atoms): 173 to 279 s each on 16 vCPUs (AMD EPYC).", "r²SCAN relaxation of the defect in the dipole's cell, with a search for lower electronic states, in our DFT code, 30 runs (560 atoms): 45 to 222 s each on one H100.", "relaxations with a learned potential, and not DFT, 10 runs (560 to 576 atoms): 2 to 13 s each on one shared H100.", "r²SCAN relaxation of the host after the guest has left, in the dipole's cell, with a search for lower electronic states, in our DFT code (560 atoms): 98 s on one H100.", "HSE06 single point of the defect in the dipole's cell, with a search for lower electronic states, in our DFT code, 2 runs (560 atoms): 91 s each on one H100.", "HSE06 single point of the host alone in the dipole's cell, with a search for lower electronic states, in our DFT code (560 atoms): 83 s on one H200.", "r²SCAN relaxation of carriers that the clean core traps, in the dipole's cell, with a search for lower electronic states, in our DFT code, 2 runs (560 atoms): 45 to 52 s each on one H200.", "HSE06 single point of carriers that the clean core traps, in the dipole's cell, with a search for lower electronic states, in our DFT code (560 atoms): 82 s on one H200.", "dielectric-dependent r²SCAN hybrid single point of the defect in the dipole's cell, with a search for lower electronic states, in our DFT code (560 atoms): 120 s on one H100.", "dielectric-dependent r²SCAN hybrid single point of the host alone in the dipole's cell, with a search for lower electronic states, in our DFT code (560 atoms): 116 s on one H200.", "r²SCAN relaxation of the host alone in the perfect supercell, with a search for lower electronic states, in our DFT code (576 atoms): 41 s on one H100.", "r²SCAN relaxation of the defect in the perfect supercell, with a search for lower electronic states, in our DFT code, 18 runs (576 atoms): 46 to 202 s each on one H100.", "HSE06 single point of the defect in the perfect supercell, with a search for lower electronic states, in our DFT code, 3 runs (576 atoms): 94 to 111 s each on one H100.", "HSE06 single point of the host alone in the perfect supercell, with a search for lower electronic states, in our DFT code (576 atoms): 87 s on one H200.", "dielectric-dependent r²SCAN hybrid single point of the defect in the perfect supercell, with a search for lower electronic states, in our DFT code (576 atoms): 132 s on one H100.", "dielectric-dependent r²SCAN hybrid single point of the host alone in the perfect supercell, with a search for lower electronic states, in our DFT code (576 atoms): 114 s on one H200."]}